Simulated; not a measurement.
{"material": "amorphous GaLuO₃ on 4H-SiC", "family": "amorphous insulators on GaN and silicon carbide", "design": {"channel": "4H-SiC", "host": "Ga", "guest": "Lu", "share": 0.5, "nitrogen": 0}, "what": "one periodic stack of amorphous GaLuO₃ and 4H-SiC(0001), with two interfaces", "formula": "Ga21Lu21C120H24O75Si120", "method": "Quenched from the melt with the learned potential PET-MAD, and partly relaxed in r²SCAN with the channel's inner planes held. The barriers use this stack's line-up, HSE06 edges for the channel, and dielectric-dependent PBE0 edges for the vibrating glass. The channel is two mirrored halves, whose backs are capped with hydrogen and face each other across a gap.", "check_against_measurements": {"summary": "Barriers for holes were compared with 18 photoemission values from three groups, mostly of simple oxides on GaN. A change of insulator within one group's values was 0.63 eV off, against 1.03 eV for predicting no change, but among the metal oxides alone it was hardly better than predicting no change. Barriers for electrons failed the same check (1.6 eV off, no better than no change), and oxynitrides, the interface's own dipole and the other properties are unchecked.", "properties": {"barrier for holes": {"bar": "missed, with an error in a change of 0.63 eV, where 0.5 was allowed and predicting no change gives 1.03", "least_change_taken_as_resolved": "0.65 eV"}}, "failed": {"barrier for electrons": "an error in a change of 1.63 eV, against a bar of 0.50 and 1.60 for predicting no change"}}, "known_limit": "Against 12 measured cases on GaN and SiC, ten of this method's conduction edges were within about 0.8 eV, as often high as low. MgO's was about 3 eV too low, and that of an oxide of Al and Ti 1.5 eV too high. So a change in the barrier for electrons between insulators was no better than predicting none.", "caveats": ["By our own rule, a cell is partly crystallised if its cations' strongest Bragg peak is over half a perfect crystal's. Glassy ones have 0.15 to 0.4 of it, and some lie between.", "The hybrid's gaps of these glasses can miss those of real films by about 2 eV either way. Silica's is 9.9 eV against a measured 8.9 (Afanas'ev and Stesmans, 2000), and MgO's barriers on GaN are 2.3 eV for holes and 0.1 for electrons, against a measured 1.2 and 2.8 (Supardan and colleagues, 2019)."], "quench_ps": 13.8, "partly_crystallised": false, "strongest_bragg_peak_of_the_cations": 0.259, "barriers_ev": {"electrons": -0.212, "holes": 2.299}, "r2scan_gap_at_one_k_point_ev": 2.245, "largest_force_left_ev_angstrom": 0.678, "structure_from_learned_potential": {"lattice_angstrom": [[9.228, 5.328, 0.0], [-9.228, 5.328, 0.0], [0.0, 0.0, 45.685]], "sites_fractional": [["Si", 0.9975, 0.5002, 0.6015], ["Si", 0.1638, 0.8372, 0.5998], ["Si", 0.9958, 0.9998, 0.5999], ["Si", 0.1628, 0.3358, 0.5976], ["Si", 0.3333, 0.6689, 0.6003], ["Si", 0.3267, 0.1692, 0.6], ["Si", 0.4986, 0.5002, 0.5994], ["Si", 0.6665, 0.8325, 0.5996], ["Si", 0.4947, 0.002, 0.601], ["Si", 0.6654, 0.3335, 0.6013], ["Si", 0.8308, 0.6671, 0.6006], ["Si", 0.8282, 0.1627, 0.5999], ["C", 0.1652, 0.6679, 0.5873], ["C", 0.3305, 0.0028, 0.5861], ["C", 0.1607, 0.1667, 0.5856], ["C", 0.333, 0.5023, 0.5856], ["C", 0.4996, 0.836, 0.587], ["C", 0.4984, 0.3334, 0.5867], ["C", 0.6653, 0.666, 0.5861], ["C", 0.8307, 0.9985, 0.5856], ["C", 0.6628, 0.1663, 0.5867], ["C", 0.8318, 0.5012, 0.587], ["C", 0.9958, 0.8333, 0.5862], ["C", 0.9945, 0.3333, 0.5861], ["Si", 0.1662, 0.6666, 0.5453], ["Si", 0.3331, 0.0006, 0.5449], ["Si", 0.1654, 0.1662, 0.5445], ["Si", 0.3336, 0.5007, 0.5445], ["Si", 0.5, 0.8341, 0.5452], ["Si", 0.4999, 0.3332, 0.5451], ["Si", 0.6667, 0.6665, 0.5447], ["Si", 0.833, 0.9997, 0.5446], ["Si", 0.6657, 0.1666, 0.5452], ["Si", 0.8332, 0.5003, 0.5453], ["Si", 0.999, 0.8331, 0.5449], ["Si", 0.9986, 0.3335, 0.5448], ["C", 0.1667, 0.5, 0.5311], ["C", 0.3333, 0.8333, 0.5311], ["C", 0.1667, 1.0, 0.5311], ["C", 0.3333, 0.3333, 0.5311], ["C", 0.5, 0.6667, 0.5311], ["C", 0.5, 0.1667, 0.5311], ["C", 0.6667, 0.5, 0.5311], ["C", 0.8333, 0.8333, 0.5311], ["C", 0.6667, 1.0, 0.5311], ["C", 0.8333, 0.3333, 0.5311], ["C", 0.0, 0.6667, 0.5311], ["C", 0.0, 0.1667, 0.5311], ["Si", 0.1667, 0.5, 0.4896], ["Si", 0.3333, 0.8333, 0.4896], ["Si", 0.1667, 1.0, 0.4896], ["Si", 0.3333, 0.3333, 0.4896], ["Si", 0.5, 0.6667, 0.4896], ["Si", 0.5, 0.1667, 0.4896], ["Si", 0.6667, 0.5, 0.4896], ["Si", 0.8333, 0.8333, 0.4896], ["Si", 0.6667, 1.0, 0.4896], ["Si", 0.8333, 0.3333, 0.4896], ["Si", 0.0, 0.6667, 0.4896], ["Si", 0.0, 0.1667, 0.4896], ["C", 0.1667, 0.6667, 0.4758], ["C", 0.3333, 0.0, 0.4758], ["C", 0.1667, 0.1667, 0.4758], ["C", 0.3333, 0.5, 0.4758], ["C", 0.5, 0.8333, 0.4758], ["C", 0.5, 0.3333, 0.4758], ["C", 0.6667, 0.6667, 0.4758], ["C", 0.8333, 0.0, 0.4758], ["C", 0.6667, 0.1667, 0.4758], ["C", 0.8333, 0.5, 0.4758], ["C", 0.0, 0.8333, 0.4758], ["C", 0.0, 0.3333, 0.4758], ["Si", 0.1667, 0.6667, 0.4345], ["Si", 0.3333, 0.0, 0.4345], ["Si", 0.1667, 0.1667, 0.4345], ["Si", 0.3333, 0.5, 0.4345], ["Si", 0.5, 0.8333, 0.4345], ["Si", 0.5, 0.3333, 0.4345], ["Si", 0.6667, 0.6667, 0.4345], ["Si", 0.8333, 0.0, 0.4345], ["Si", 0.6667, 0.1667, 0.4345], ["Si", 0.8333, 0.5, 0.4345], ["Si", 0.0, 0.8333, 0.4345], ["Si", 0.0, 0.3333, 0.4345], ["C", 1.0, 0.5, 0.4209], ["C", 0.1667, 0.8333, 0.4209], ["C", 0.0, 0.0, 0.4209], ["C", 0.1667, 0.3333, 0.4209], ["C", 0.3333, 0.6667, 0.4209], ["C", 0.3333, 0.1667, 0.4209], ["C", 0.5, 0.5, 0.4209], ["C", 0.6667, 0.8333, 0.4209], ["C", 0.5, 1.0, 0.4209], ["C", 0.6667, 0.3333, 0.4209], ["C", 0.8333, 0.6667, 0.4209], ["C", 0.8333, 0.1667, 0.4209], ["Si", 1.0, 0.5, 0.3794], ["Si", 0.1667, 0.8333, 0.3794], ["Si", 0.0, 0.0, 0.3794], ["Si", 0.1667, 0.3333, 0.3794], ["Si", 0.3333, 0.6667, 0.3794], ["Si", 0.3333, 0.1667, 0.3794], ["Si", 0.5, 0.5, 0.3794], ["Si", 0.6667, 0.8333, 0.3794], ["Si", 0.5, 1.0, 0.3794], ["Si", 0.6667, 0.3333, 0.3794], ["Si", 0.8333, 0.6667, 0.3794], ["Si", 0.8333, 0.1667, 0.3794], ["C", 0.1667, 0.6667, 0.3656], ["C", 0.3333, 0.0, 0.3656], ["C", 0.1667, 0.1667, 0.3656], ["C", 0.3333, 0.5, 0.3656], ["C", 0.5, 0.8333, 0.3656], ["C", 0.5, 0.3333, 0.3656], ["C", 0.6667, 0.6667, 0.3656], ["C", 0.8333, 0.0, 0.3656], ["C", 0.6667, 0.1667, 0.3656], ["C", 0.8333, 0.5, 0.3656], ["C", 0.0, 0.8333, 0.3656], ["C", 0.0, 0.3333, 0.3656], ["H", 0.1667, 0.6667, 0.3422], ["H", 0.3333, 0.0, 0.3422], ["H", 0.1667, 0.1667, 0.3422], ["H", 0.3333, 0.5, 0.3422], ["H", 0.5, 0.8333, 0.3422], ["H", 0.5, 0.3333, 0.3422], ["H", 0.6667, 0.6667, 0.3422], ["H", 0.8333, 0.0, 0.3422], ["H", 0.6667, 0.1667, 0.3422], ["H", 0.8333, 0.5, 0.3422], ["H", 0.0, 0.8333, 0.3422], ["H", 0.0, 0.3333, 0.3422], ["Si", 0.0033, 0.5026, 0.9994], ["Si", 0.1689, 0.8348, 0.9994], ["Si", 0.0023, 0.9985, 0.0006], ["Si", 0.1681, 0.3331, 0.0], ["Si", 0.3346, 0.6702, 0.0002], ["Si", 0.3372, 0.1697, 0.9984], ["Si", 0.5005, 0.5022, 0.0002], ["Si", 0.669, 0.8384, 0.9989], ["Si", 0.5037, 0.0064, 0.9979], ["Si", 0.6685, 0.3374, 0.9999], ["Si", 0.8332, 0.6651, 0.9988], ["Si", 0.8352, 0.1686, 0.0019], ["C", 0.1686, 0.6686, 0.0144], ["C", 0.3362, 0.0034, 0.0128], ["C", 0.1701, 0.168, 0.0137], ["C", 0.3335, 0.5013, 0.0134], ["C", 0.5019, 0.8381, 0.0131], ["C", 0.501, 0.336, 0.014], ["C", 0.6673, 0.6695, 0.0132], ["C", 0.8351, 0.0008, 0.0145], ["C", 0.6681, 0.1699, 0.0138], ["C", 0.8357, 0.5009, 0.0138], ["C", 0.0002, 0.8317, 0.0134], ["C", 0.0033, 0.3356, 0.014], ["Si", 0.1669, 0.6671, 0.0551], ["Si", 0.3341, 0.0007, 0.0544], ["Si", 0.1676, 0.1669, 0.0549], ["Si", 0.3332, 0.5, 0.0549], ["Si", 0.5003, 0.8346, 0.0545], ["Si", 0.5, 0.3337, 0.0549], ["Si", 0.6669, 0.6673, 0.0546], ["Si", 0.8333, 0.9995, 0.0552], ["Si", 0.6664, 0.1671, 0.055], ["Si", 0.8338, 0.5002, 0.0548], ["Si", 0.9998, 0.8326, 0.0547], ["Si", 0.0008, 0.334, 0.0551], ["C", 0.1667, 0.5, 0.0688], ["C", 0.3333, 0.8333, 0.0688], ["C", 0.1667, 1.0, 0.0688], ["C", 0.3333, 0.3333, 0.0688], ["C", 0.5, 0.6667, 0.0688], ["C", 0.5, 0.1667, 0.0688], ["C", 0.6667, 0.5, 0.0688], ["C", 0.8333, 0.8333, 0.0688], ["C", 0.6667, 1.0, 0.0688], ["C", 0.8333, 0.3333, 0.0688], ["C", 0.0, 0.6667, 0.0688], ["C", 0.0, 0.1667, 0.0688], ["Si", 0.1667, 0.5, 0.1102], ["Si", 0.3333, 0.8333, 0.1102], ["Si", 0.1667, 1.0, 0.1102], ["Si", 0.3333, 0.3333, 0.1102], ["Si", 0.5, 0.6667, 0.1102], ["Si", 0.5, 0.1667, 0.1102], ["Si", 0.6667, 0.5, 0.1102], ["Si", 0.8333, 0.8333, 0.1102], ["Si", 0.6667, 1.0, 0.1102], ["Si", 0.8333, 0.3333, 0.1102], ["Si", 0.0, 0.6667, 0.1102], ["Si", 0.0, 0.1667, 0.1102], ["C", 0.1667, 0.6667, 0.124], ["C", 0.3333, 0.0, 0.124], ["C", 0.1667, 0.1667, 0.124], ["C", 0.3333, 0.5, 0.124], ["C", 0.5, 0.8333, 0.124], ["C", 0.5, 0.3333, 0.124], ["C", 0.6667, 0.6667, 0.124], ["C", 0.8333, 0.0, 0.124], ["C", 0.6667, 0.1667, 0.124], ["C", 0.8333, 0.5, 0.124], ["C", 0.0, 0.8333, 0.124], ["C", 0.0, 0.3333, 0.124], ["Si", 0.1667, 0.6667, 0.1654], ["Si", 0.3333, 0.0, 0.1654], ["Si", 0.1667, 0.1667, 0.1654], ["Si", 0.3333, 0.5, 0.1654], ["Si", 0.5, 0.8333, 0.1654], ["Si", 0.5, 0.3333, 0.1654], ["Si", 0.6667, 0.6667, 0.1654], ["Si", 0.8333, 0.0, 0.1654], ["Si", 0.6667, 0.1667, 0.1654], ["Si", 0.8333, 0.5, 0.1654], ["Si", 0.0, 0.8333, 0.1654], ["Si", 0.0, 0.3333, 0.1654], ["C", 1.0, 0.5, 0.179], ["C", 0.1667, 0.8333, 0.179], ["C", 0.0, 0.0, 0.179], ["C", 0.1667, 0.3333, 0.179], ["C", 0.3333, 0.6667, 0.179], ["C", 0.3333, 0.1667, 0.179], ["C", 0.5, 0.5, 0.179], ["C", 0.6667, 0.8333, 0.179], ["C", 0.5, 1.0, 0.179], ["C", 0.6667, 0.3333, 0.179], ["C", 0.8333, 0.6667, 0.179], ["C", 0.8333, 0.1667, 0.179], ["Si", 1.0, 0.5, 0.2205], ["Si", 0.1667, 0.8333, 0.2205], ["Si", 0.0, 0.0, 0.2205], ["Si", 0.1667, 0.3333, 0.2205], ["Si", 0.3333, 0.6667, 0.2205], ["Si", 0.3333, 0.1667, 0.2205], ["Si", 0.5, 0.5, 0.2205], ["Si", 0.6667, 0.8333, 0.2205], ["Si", 0.5, 1.0, 0.2205], ["Si", 0.6667, 0.3333, 0.2205], ["Si", 0.8333, 0.6667, 0.2205], ["Si", 0.8333, 0.1667, 0.2205], ["C", 0.1667, 0.6667, 0.2343], ["C", 0.3333, 0.0, 0.2343], ["C", 0.1667, 0.1667, 0.2343], ["C", 0.3333, 0.5, 0.2343], ["C", 0.5, 0.8333, 0.2343], ["C", 0.5, 0.3333, 0.2343], ["C", 0.6667, 0.6667, 0.2343], ["C", 0.8333, 0.0, 0.2343], ["C", 0.6667, 0.1667, 0.2343], ["C", 0.8333, 0.5, 0.2343], ["C", 0.0, 0.8333, 0.2343], ["C", 0.0, 0.3333, 0.2343], ["H", 0.1667, 0.6667, 0.2577], ["H", 0.3333, 0.0, 0.2577], ["H", 0.1667, 0.1667, 0.2577], ["H", 0.3333, 0.5, 0.2577], ["H", 0.5, 0.8333, 0.2577], ["H", 0.5, 0.3333, 0.2577], ["H", 0.6667, 0.6667, 0.2577], ["H", 0.8333, 0.0, 0.2577], ["H", 0.6667, 0.1667, 0.2577], ["H", 0.8333, 0.5, 0.2577], ["H", 0.0, 0.8333, 0.2577], ["H", 0.0, 0.3333, 0.2577], ["Ga", 0.3342, 0.5045, 0.6522], ["Lu", 0.0195, 0.6779, 0.6675], ["Lu", 0.0222, 0.5339, 0.8337], ["O", 0.7774, 0.9291, 0.6892], ["Ga", 0.6845, 0.0653, 0.8303], ["O", 0.1635, 0.5658, 0.7976], ["Lu", 0.1628, 0.993, 0.7396], ["Ga", 0.6071, 0.5295, 0.8787], ["Ga", 0.8387, 0.847, 0.6595], ["Lu", 0.5396, 0.1736, 0.7246], ["O", 0.0061, 0.0032, 0.9654], ["O", 0.4689, 0.6201, 0.7991], ["O", 0.8218, 0.1494, 0.6351], ["O", 0.3572, 0.209, 0.7456], ["O", 0.3342, 0.5073, 0.9081], ["O", 0.5274, 0.3526, 0.9177], ["Lu", 0.8908, 0.497, 0.738], ["O", 0.3825, 0.7214, 0.7503], ["O", 0.5334, 0.8568, 0.907], ["O", 0.5223, 0.0303, 0.9624], ["O", 0.6861, 0.3264, 0.7519], ["O", 0.6765, 0.8285, 0.6357], ["O", 0.3068, 0.1703, 0.635], ["O", 0.674, 0.3399, 0.6369], ["Lu", 0.8335, 0.0937, 0.7229], ["O", 0.1776, 0.2957, 0.7823], ["Ga", 0.4616, 0.9131, 0.7595], ["O", 0.9288, 0.3059, 0.7525], ["Lu", 0.6565, 0.389, 0.824], ["O", 0.5414, 0.2321, 0.8617], ["O", 0.6426, 0.0567, 0.7507], ["O", 0.9341, 0.8029, 0.6895], ["O", 0.3768, 0.045, 0.9074], ["Lu", 0.8318, 0.3019, 0.6662], ["Ga", 0.5057, 0.6581, 0.7235], ["O", 0.1732, 0.8285, 0.9644], ["Ga", 0.508, 0.1746, 0.937], ["O", 0.2531, 0.6767, 0.8547], ["Lu", 0.9962, 0.0804, 0.7901], ["O", 0.9234, 0.1126, 0.9137], ["O", 0.6686, 0.7778, 0.7474], ["Ga", 0.082, 0.9202, 0.8297], ["O", 0.872, 0.4854, 0.7957], ["Ga", 0.8189, 0.7806, 0.7233], ["O", 0.3437, 0.6655, 0.6363], ["O", 0.7901, 0.1506, 0.8636], ["O", 0.35, 0.9489, 0.7327], ["Ga", 0.8783, 0.6686, 0.7911], ["O", 0.6629, 0.8488, 0.9634], ["O", 0.8131, 0.0991, 0.7997], ["Ga", 0.9965, 0.153, 0.9497], ["Ga", 0.7182, 0.268, 0.8785], ["Ga", 0.7607, 0.227, 0.7767], ["O", 0.0743, 0.3973, 0.8656], ["Ga", 0.1666, 0.6723, 0.9471], ["O", 0.8438, 0.829, 0.7981], ["Lu", 0.6436, 0.4805, 0.6694], ["O", 0.6435, 0.6264, 0.7018], ["O", 0.9922, 0.4995, 0.6374], ["O", 0.8442, 0.1675, 0.9664], ["O", 0.6422, 0.1926, 0.8094], ["O", 0.834, 0.4836, 0.6911], ["Ga", 0.2832, 0.7446, 0.715], ["O", 0.4278, 0.2587, 0.8108], ["Ga", 0.6634, 0.5064, 0.9433], ["Lu", 0.5877, 0.9181, 0.6673], ["O", 0.4811, 0.9983, 0.637], ["O", 0.3878, 0.9247, 0.7944], ["Lu", 0.0142, 0.1794, 0.8715], ["O", 0.2023, 0.6862, 0.9086], ["Lu", 0.0964, 0.1864, 0.6673], ["O", 0.5238, 0.9046, 0.8431], ["O", 0.351, 0.1808, 0.9627], ["O", 0.4416, 0.7417, 0.6952], ["Lu", 0.4061, 0.388, 0.7797], ["O", 0.0179, 0.5098, 0.9641], ["O", 0.4959, 0.5035, 0.9639], ["O", 0.203, 0.1043, 0.6961], ["O", 0.3773, 0.4704, 0.737], ["O", 0.8189, 0.6487, 0.9638], ["O", 0.6792, 0.207, 0.916], ["Lu", 0.3164, 0.0256, 0.6645], ["O", 0.1689, 0.3499, 0.6333], ["Lu", 0.6988, 0.0318, 0.9304], ["O", 0.6621, 0.5438, 0.7904], ["Lu", 0.3819, 0.8764, 0.8812], ["O", 0.0219, 0.0476, 0.8377], ["Ga", 0.3508, 0.308, 0.7114], ["O", 0.9675, 0.2458, 0.6913], ["O", 0.1642, 0.3182, 0.9634], ["Lu", 0.1664, 0.4656, 0.7592], ["O", 0.828, 0.6734, 0.6375], ["O", 0.9205, 0.7115, 0.7491], ["O", 0.8191, 0.4407, 0.859], ["O", 0.494, 0.2858, 0.691], ["O", 0.3317, 0.6694, 0.9644], ["Ga", 0.2135, 0.5458, 0.8862], ["Ga", 0.6555, 0.7167, 0.7867], ["O", 0.157, 0.8481, 0.6351], ["Lu", 0.5044, 0.6848, 0.933], ["O", 0.1642, 0.9961, 0.7904], ["Ga", 0.3551, 0.0673, 0.8083], ["O", 0.2854, 0.3904, 0.6837], ["O", 0.6571, 0.1187, 0.6918], ["O", 0.2204, 0.8192, 0.6863], ["O", 0.1122, 0.5795, 0.7245], ["O", 0.6622, 0.6324, 0.9137], ["O", 0.4965, 0.503, 0.6358], ["O", 0.9646, 0.0067, 0.7423], ["O", 0.6579, 0.3423, 0.9644], ["Ga", 0.3561, 0.1473, 0.8764], ["O", 0.2709, 0.9938, 0.847], ["Lu", 0.3652, 0.7293, 0.8147], ["Lu", 0.32, 0.3204, 0.9291], ["O", 0.2307, 0.2078, 0.8886], ["O", 0.9874, 0.9976, 0.6364], ["O", 0.0025, 0.7281, 0.8257]]}, "structure_after_r2scan": {"lattice_angstrom": [[9.228, 5.328, 0.0], [-9.228, 5.328, 0.0], [0.0, 0.0, 45.685]], "sites_fractional": [["Si", 0.9964, 0.4972, 0.6017], ["Si", 0.1632, 0.833, 0.5999], ["Si", 0.9948, 0.9969, 0.5995], ["Si", 0.1636, 0.336, 0.5972], ["Si", 0.3343, 0.6676, 0.6004], ["Si", 0.327, 0.1677, 0.5995], ["Si", 0.499, 0.4985, 0.5992], ["Si", 0.6663, 0.8316, 0.5992], ["Si", 0.4953, 0.9996, 0.6008], ["Si", 0.6648, 0.3309, 0.601], ["Si", 0.8298, 0.6647, 0.6005], ["Si", 0.8315, 0.1627, 0.5995], ["C", 0.1652, 0.6653, 0.5876], ["C", 0.33, 0.0001, 0.5864], ["C", 0.1605, 0.1656, 0.5857], ["C", 0.334, 0.5017, 0.5855], ["C", 0.4994, 0.8344, 0.5869], ["C", 0.4985, 0.3319, 0.5866], ["C", 0.6651, 0.6648, 0.5862], ["C", 0.8307, 0.9971, 0.5854], ["C", 0.6638, 0.1645, 0.5869], ["C", 0.8312, 0.4993, 0.5872], ["C", 0.996, 0.831, 0.5864], ["C", 0.9957, 0.333, 0.5857], ["Si", 0.1663, 0.666, 0.5454], ["Si", 0.333, 0.0001, 0.545], ["Si", 0.165, 0.1659, 0.5445], ["Si", 0.3339, 0.5008, 0.5444], ["Si", 0.4999, 0.8337, 0.5451], ["Si", 0.5001, 0.333, 0.545], ["Si", 0.6667, 0.6662, 0.5447], ["Si", 0.833, 0.9996, 0.5445], ["Si", 0.6659, 0.1662, 0.5452], ["Si", 0.8331, 0.5, 0.5453], ["Si", 0.999, 0.8327, 0.5449], ["Si", 0.9987, 0.3335, 0.5447], ["C", 0.1667, 0.5, 0.5311], ["C", 0.3333, 0.8333, 0.5311], ["C", 0.1667, 1.0, 0.5311], ["C", 0.3333, 0.3333, 0.5311], ["C", 0.5, 0.6667, 0.5311], ["C", 0.5, 0.1667, 0.5311], ["C", 0.6667, 0.5, 0.5311], ["C", 0.8333, 0.8333, 0.5311], ["C", 0.6667, 1.0, 0.5311], ["C", 0.8333, 0.3333, 0.5311], ["C", 0.0, 0.6667, 0.5311], ["C", 0.0, 0.1667, 0.5311], ["Si", 0.1667, 0.5, 0.4896], ["Si", 0.3333, 0.8333, 0.4896], ["Si", 0.1667, 1.0, 0.4896], ["Si", 0.3333, 0.3333, 0.4896], ["Si", 0.5, 0.6667, 0.4896], ["Si", 0.5, 0.1667, 0.4896], ["Si", 0.6667, 0.5, 0.4896], ["Si", 0.8333, 0.8333, 0.4896], ["Si", 0.6667, 1.0, 0.4896], ["Si", 0.8333, 0.3333, 0.4896], ["Si", 0.0, 0.6667, 0.4896], ["Si", 0.0, 0.1667, 0.4896], ["C", 0.1667, 0.6667, 0.4758], ["C", 0.3333, 0.0, 0.4758], ["C", 0.1667, 0.1667, 0.4758], ["C", 0.3333, 0.5, 0.4758], ["C", 0.5, 0.8333, 0.4758], ["C", 0.5, 0.3333, 0.4758], ["C", 0.6667, 0.6667, 0.4758], ["C", 0.8333, 0.0, 0.4758], ["C", 0.6667, 0.1667, 0.4758], ["C", 0.8333, 0.5, 0.4758], ["C", 0.0, 0.8333, 0.4758], ["C", 0.0, 0.3333, 0.4758], ["Si", 0.1667, 0.6667, 0.4345], ["Si", 0.3333, 0.0, 0.4345], ["Si", 0.1667, 0.1667, 0.4345], ["Si", 0.3333, 0.5, 0.4345], ["Si", 0.5, 0.8333, 0.4345], ["Si", 0.5, 0.3333, 0.4345], ["Si", 0.6667, 0.6667, 0.4345], ["Si", 0.8333, 0.0, 0.4345], ["Si", 0.6667, 0.1667, 0.4345], ["Si", 0.8333, 0.5, 0.4345], ["Si", 0.0, 0.8333, 0.4345], ["Si", 0.0, 0.3333, 0.4345], ["C", 1.0, 0.5, 0.4209], ["C", 0.1667, 0.8333, 0.4209], ["C", 0.0, 0.0, 0.4209], ["C", 0.1667, 0.3333, 0.4209], ["C", 0.3333, 0.6667, 0.4209], ["C", 0.3333, 0.1667, 0.4209], ["C", 0.5, 0.5, 0.4209], ["C", 0.6667, 0.8333, 0.4209], ["C", 0.5, 1.0, 0.4209], ["C", 0.6667, 0.3333, 0.4209], ["C", 0.8333, 0.6667, 0.4209], ["C", 0.8333, 0.1667, 0.4209], ["Si", 1.0, 0.5, 0.3794], ["Si", 0.1667, 0.8333, 0.3794], ["Si", 0.0, 0.0, 0.3794], ["Si", 0.1667, 0.3333, 0.3794], ["Si", 0.3333, 0.6667, 0.3794], ["Si", 0.3333, 0.1667, 0.3794], ["Si", 0.5, 0.5, 0.3794], ["Si", 0.6667, 0.8333, 0.3794], ["Si", 0.5, 1.0, 0.3794], ["Si", 0.6667, 0.3333, 0.3794], ["Si", 0.8333, 0.6667, 0.3794], ["Si", 0.8333, 0.1667, 0.3794], ["C", 0.1667, 0.6667, 0.3656], ["C", 0.3333, 0.0, 0.3656], ["C", 0.1667, 0.1667, 0.3656], ["C", 0.3333, 0.5, 0.3656], ["C", 0.5, 0.8333, 0.3656], ["C", 0.5, 0.3333, 0.3656], ["C", 0.6667, 0.6667, 0.3656], ["C", 0.8333, 0.0, 0.3656], ["C", 0.6667, 0.1667, 0.3656], ["C", 0.8333, 0.5, 0.3656], ["C", 0.0, 0.8333, 0.3656], ["C", 0.0, 0.3333, 0.3656], ["H", 0.1667, 0.6667, 0.3422], ["H", 0.3333, 0.0, 0.3422], ["H", 0.1667, 0.1667, 0.3422], ["H", 0.3333, 0.5, 0.3422], ["H", 0.5, 0.8333, 0.3422], ["H", 0.5, 0.3333, 0.3422], ["H", 0.6667, 0.6667, 0.3422], ["H", 0.8333, 0.0, 0.3422], ["H", 0.6667, 0.1667, 0.3422], ["H", 0.8333, 0.5, 0.3422], ["H", 0.0, 0.8333, 0.3422], ["H", 0.0, 0.3333, 0.3422], ["Si", 0.0033, 0.5009, 0.9995], ["Si", 0.1698, 0.8346, 0.9997], ["Si", 0.0027, 0.9972, 0.0007], ["Si", 0.1671, 0.3311, 0.0006], ["Si", 0.3362, 0.6687, 0.9999], ["Si", 0.3373, 0.1671, 0.9991], ["Si", 0.5012, 0.5003, 0.0005], ["Si", 0.669, 0.8358, 0.9989], ["Si", 0.5038, 0.0046, 0.9986], ["Si", 0.6694, 0.3354, 0.0005], ["Si", 0.8347, 0.6656, 0.9993], ["Si", 0.8347, 0.1671, 0.0023], ["C", 0.1696, 0.6674, 0.0139], ["C", 0.3368, 0.0019, 0.0131], ["C", 0.1703, 0.1666, 0.0137], ["C", 0.3341, 0.4998, 0.0129], ["C", 0.5023, 0.8364, 0.0128], ["C", 0.5017, 0.3346, 0.0138], ["C", 0.6675, 0.668, 0.0131], ["C", 0.8349, 0.9991, 0.0142], ["C", 0.668, 0.1683, 0.0139], ["C", 0.8362, 0.5001, 0.0136], ["C", 0.0014, 0.8313, 0.0135], ["C", 0.0026, 0.3341, 0.014], ["Si", 0.1671, 0.6668, 0.0549], ["Si", 0.3341, 0.0003, 0.0546], ["Si", 0.1677, 0.1666, 0.055], ["Si", 0.3332, 0.4997, 0.0549], ["Si", 0.5003, 0.8344, 0.0546], ["Si", 0.5001, 0.3335, 0.055], ["Si", 0.6669, 0.6671, 0.0547], ["Si", 0.8332, 0.999, 0.0552], ["Si", 0.6665, 0.1669, 0.0552], ["Si", 0.834, 0.5, 0.0548], ["Si", 1.0, 0.8326, 0.0548], ["Si", 0.0007, 0.3338, 0.0552], ["C", 0.1667, 0.5, 0.0688], ["C", 0.3333, 0.8333, 0.0688], ["C", 0.1667, 1.0, 0.0688], ["C", 0.3333, 0.3333, 0.0688], ["C", 0.5, 0.6667, 0.0688], ["C", 0.5, 0.1667, 0.0688], ["C", 0.6667, 0.5, 0.0688], ["C", 0.8333, 0.8333, 0.0688], ["C", 0.6667, 1.0, 0.0688], ["C", 0.8333, 0.3333, 0.0688], ["C", 0.0, 0.6667, 0.0688], ["C", 0.0, 0.1667, 0.0688], ["Si", 0.1667, 0.5, 0.1102], ["Si", 0.3333, 0.8333, 0.1102], ["Si", 0.1667, 1.0, 0.1102], ["Si", 0.3333, 0.3333, 0.1102], ["Si", 0.5, 0.6667, 0.1102], ["Si", 0.5, 0.1667, 0.1102], ["Si", 0.6667, 0.5, 0.1102], ["Si", 0.8333, 0.8333, 0.1102], ["Si", 0.6667, 1.0, 0.1102], ["Si", 0.8333, 0.3333, 0.1102], ["Si", 0.0, 0.6667, 0.1102], ["Si", 0.0, 0.1667, 0.1102], ["C", 0.1667, 0.6667, 0.124], ["C", 0.3333, 0.0, 0.124], ["C", 0.1667, 0.1667, 0.124], ["C", 0.3333, 0.5, 0.124], ["C", 0.5, 0.8333, 0.124], ["C", 0.5, 0.3333, 0.124], ["C", 0.6667, 0.6667, 0.124], ["C", 0.8333, 0.0, 0.124], ["C", 0.6667, 0.1667, 0.124], ["C", 0.8333, 0.5, 0.124], ["C", 0.0, 0.8333, 0.124], ["C", 0.0, 0.3333, 0.124], ["Si", 0.1667, 0.6667, 0.1654], ["Si", 0.3333, 0.0, 0.1654], ["Si", 0.1667, 0.1667, 0.1654], ["Si", 0.3333, 0.5, 0.1654], ["Si", 0.5, 0.8333, 0.1654], ["Si", 0.5, 0.3333, 0.1654], ["Si", 0.6667, 0.6667, 0.1654], ["Si", 0.8333, 0.0, 0.1654], ["Si", 0.6667, 0.1667, 0.1654], ["Si", 0.8333, 0.5, 0.1654], ["Si", 0.0, 0.8333, 0.1654], ["Si", 0.0, 0.3333, 0.1654], ["C", 1.0, 0.5, 0.179], ["C", 0.1667, 0.8333, 0.179], ["C", 0.0, 0.0, 0.179], ["C", 0.1667, 0.3333, 0.179], ["C", 0.3333, 0.6667, 0.179], ["C", 0.3333, 0.1667, 0.179], ["C", 0.5, 0.5, 0.179], ["C", 0.6667, 0.8333, 0.179], ["C", 0.5, 1.0, 0.179], ["C", 0.6667, 0.3333, 0.179], ["C", 0.8333, 0.6667, 0.179], ["C", 0.8333, 0.1667, 0.179], ["Si", 1.0, 0.5, 0.2205], ["Si", 0.1667, 0.8333, 0.2205], ["Si", 0.0, 0.0, 0.2205], ["Si", 0.1667, 0.3333, 0.2205], ["Si", 0.3333, 0.6667, 0.2205], ["Si", 0.3333, 0.1667, 0.2205], ["Si", 0.5, 0.5, 0.2205], ["Si", 0.6667, 0.8333, 0.2205], ["Si", 0.5, 1.0, 0.2205], ["Si", 0.6667, 0.3333, 0.2205], ["Si", 0.8333, 0.6667, 0.2205], ["Si", 0.8333, 0.1667, 0.2205], ["C", 0.1667, 0.6667, 0.2343], ["C", 0.3333, 0.0, 0.2343], ["C", 0.1667, 0.1667, 0.2343], ["C", 0.3333, 0.5, 0.2343], ["C", 0.5, 0.8333, 0.2343], ["C", 0.5, 0.3333, 0.2343], ["C", 0.6667, 0.6667, 0.2343], ["C", 0.8333, 0.0, 0.2343], ["C", 0.6667, 0.1667, 0.2343], ["C", 0.8333, 0.5, 0.2343], ["C", 0.0, 0.8333, 0.2343], ["C", 0.0, 0.3333, 0.2343], ["H", 0.1667, 0.6667, 0.2577], ["H", 0.3333, 0.0, 0.2577], ["H", 0.1667, 0.1667, 0.2577], ["H", 0.3333, 0.5, 0.2577], ["H", 0.5, 0.8333, 0.2577], ["H", 0.5, 0.3333, 0.2577], ["H", 0.6667, 0.6667, 0.2577], ["H", 0.8333, 0.0, 0.2577], ["H", 0.6667, 0.1667, 0.2577], ["H", 0.8333, 0.5, 0.2577], ["H", 0.0, 0.8333, 0.2577], ["H", 0.0, 0.3333, 0.2577], ["Ga", 0.3362, 0.5023, 0.6523], ["Lu", 0.0044, 0.6658, 0.6672], ["Lu", 0.0151, 0.5258, 0.8353], ["O", 0.7578, 0.9054, 0.6895], ["Ga", 0.6823, 0.0334, 0.8312], ["O", 0.154, 0.5363, 0.8015], ["Lu", 0.129, 0.9366, 0.728], ["Ga", 0.6286, 0.4403, 0.8859], ["Ga", 0.8333, 0.8394, 0.659], ["Lu", 0.5215, 0.1416, 0.7264], ["O", 0.0062, 0.0011, 0.9653], ["O", 0.4598, 0.5803, 0.8029], ["O", 0.8378, 0.1558, 0.6348], ["O", 0.3273, 0.1636, 0.7427], ["O", 0.3221, 0.4958, 0.9093], ["O", 0.5212, 0.3342, 0.919], ["Lu", 0.873, 0.4794, 0.7405], ["O", 0.3665, 0.6814, 0.7521], ["O", 0.5295, 0.8463, 0.908], ["O", 0.5232, 0.0271, 0.9622], ["O", 0.6782, 0.2881, 0.7538], ["O", 0.6743, 0.8279, 0.6354], ["O", 0.3089, 0.1672, 0.6347], ["O", 0.6694, 0.3321, 0.6369], ["Lu", 0.8248, 0.0785, 0.7216], ["O", 0.1562, 0.2566, 0.7833], ["Ga", 0.4558, 0.8742, 0.7607], ["O", 0.9206, 0.2792, 0.7539], ["Lu", 0.6488, 0.3684, 0.8176], ["O", 0.5101, 0.3067, 0.8588], ["O", 0.6309, 0.0232, 0.7502], ["O", 0.9278, 0.7973, 0.6907], ["O", 0.3971, 0.0507, 0.9046], ["Lu", 0.817, 0.2871, 0.6664], ["Ga", 0.4838, 0.625, 0.7246], ["O", 0.1775, 0.832, 0.9644], ["Ga", 0.5094, 0.1681, 0.9382], ["O", 0.2407, 0.6478, 0.8566], ["Lu", 0.9816, 0.0381, 0.7894], ["O", 0.9159, 0.1027, 0.9147], ["O", 0.6475, 0.7451, 0.7487], ["Ga", 0.0807, 0.9087, 0.8372], ["O", 0.8788, 0.5044, 0.7955], ["Ga", 0.8005, 0.7681, 0.7233], ["O", 0.3506, 0.6673, 0.6368], ["O", 0.7979, 0.1265, 0.8625], ["O", 0.3412, 0.9147, 0.7357], ["Ga", 0.9285, 0.6981, 0.7915], ["O", 0.661, 0.8393, 0.9629], ["O", 0.789, 0.0419, 0.7983], ["Ga", 0.9914, 0.1489, 0.9509], ["Ga", 0.7938, 0.2776, 0.8805], ["Ga", 0.7515, 0.1814, 0.7767], ["O", 0.0252, 0.3805, 0.8742], ["Ga", 0.168, 0.6728, 0.9489], ["O", 0.8231, 0.7879, 0.7992], ["Lu", 0.6262, 0.458, 0.67], ["O", 0.628, 0.6058, 0.7022], ["O", 0.9863, 0.4928, 0.6378], ["O", 0.8399, 0.1645, 0.9664], ["O", 0.6837, 0.1952, 0.8136], ["O", 0.8242, 0.4724, 0.6919], ["Ga", 0.2645, 0.7217, 0.7171], ["O", 0.4336, 0.2059, 0.8031], ["Ga", 0.6727, 0.5039, 0.9452], ["Lu", 0.5655, 0.8896, 0.6675], ["O", 0.4807, 0.9914, 0.6371], ["O", 0.3875, 0.8894, 0.7961], ["Lu", 0.0163, 0.1641, 0.874], ["O", 0.1954, 0.6858, 0.9097], ["Lu", 0.0871, 0.1848, 0.6645], ["O", 0.5165, 0.8839, 0.845], ["O", 0.352, 0.1748, 0.9629], ["O", 0.4165, 0.713, 0.6962], ["Lu", 0.3829, 0.3374, 0.7778], ["O", 0.0174, 0.5074, 0.9639], ["O", 0.5, 0.4991, 0.9632], ["O", 0.1849, 0.0883, 0.6921], ["O", 0.3554, 0.4341, 0.7372], ["O", 0.8226, 0.6532, 0.964], ["O", 0.6911, 0.2084, 0.9134], ["Lu", 0.3133, 0.0181, 0.6623], ["O", 0.1709, 0.3545, 0.6328], ["Lu", 0.6917, 0.0232, 0.9318], ["O", 0.6217, 0.485, 0.7822], ["Lu", 0.3755, 0.8613, 0.8825], ["O", 0.0111, 0.03, 0.8391], ["Ga", 0.3318, 0.2774, 0.7103], ["O", 0.958, 0.2335, 0.691], ["O", 0.1607, 0.3145, 0.9636], ["Lu", 0.1531, 0.4376, 0.7618], ["O", 0.8259, 0.6689, 0.638], ["O", 0.9286, 0.7082, 0.7482], ["O", 0.7884, 0.4347, 0.8637], ["O", 0.4827, 0.2586, 0.6915], ["O", 0.3357, 0.667, 0.9635], ["Ga", 0.1936, 0.5325, 0.8906], ["Ga", 0.639, 0.6638, 0.7857], ["O", 0.1565, 0.8363, 0.6357], ["Lu", 0.5061, 0.6727, 0.9325], ["O", 0.132, 0.937, 0.794], ["Ga", 0.3273, 0.0154, 0.8063], ["O", 0.2877, 0.3776, 0.6823], ["O", 0.6426, 0.0966, 0.6916], ["O", 0.1931, 0.8145, 0.6918], ["O", 0.0965, 0.5576, 0.7281], ["O", 0.6714, 0.5976, 0.9091], ["O", 0.4973, 0.4999, 0.6358], ["O", 0.9437, 0.9736, 0.7405], ["O", 0.661, 0.3375, 0.9642], ["Ga", 0.3541, 0.149, 0.8768], ["O", 0.2772, 0.9902, 0.8487], ["Lu", 0.3633, 0.6949, 0.8176], ["Lu", 0.3146, 0.3118, 0.9318], ["O", 0.22, 0.1929, 0.8917], ["O", 0.9848, 0.9896, 0.6362], ["O", 0.0053, 0.7183, 0.8326]]}, "definitions": "The barrier for holes is the channel's valence edge less the insulator's, and that for electrons is the insulator's conduction edge less the channel's. By our own rule, the glass's valence edge passes over one filled level for every 20 anions, which in oxides usually puts it 0.2 to 0.7 eV under the highest, and with nitrogen can put it further. Its conduction edge passes over up to as many empty levels that are spread over fewer than ten atoms.", "run_times": ["r²SCAN and HSE06 on the channel's crystal (8 atoms): 8 s on 16 vCPUs (Intel Xeon).", "melt, quench and vibrations of the glass with PET-MAD, 6 runs (110 atoms): 928 to 1,923 s each on 4 vCPUs (Intel Xeon).", "r²SCAN relaxation of the glass in the DFT code, 6 runs (110 atoms): 192 to 613 s each on 16 vCPUs (AMD EPYC, Intel Xeon).", "levels of the glass in the DFT code, once with HSE06 and twice with dielectric-dependent PBE0, 6 runs (110 atoms): 527 to 960 s each on 16 vCPUs (AMD EPYC, Intel Xeon).", "melt and quench of the insulator on the channel with PET-MAD, 10 runs (285 atoms): 599 to 1,773 s each on 16 vCPUs (AMD EPYC, Intel Xeon).", "r²SCAN relaxation of the stack in the DFT code, 10 runs (381 atoms): 177 to 664 s each on 16 vCPUs (AMD EPYC, Intel Xeon)."]}